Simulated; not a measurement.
{"formula": "Cu5Zn6", "space_group": "Immm", "property": "Bader charges", "method": {"name": "r²SCAN, with Bader's analysis of the density", "program": "our DFT code", "known_error": "In our tests on over 100 crystals, our DFT code's and VASP's mean charges of an element differed by 0.01 e in the median, and by about 0.3 e at most, in perchlorates, where our DFT code's match a calculation with all the electrons."}, "notes": ["Sites are numbered by element in the order of the structure's list, and are given only where an element's atoms differ by 0.05 e or more.", "A Bader charge is not an oxidation state: in a salt it's usually smaller, and in an alloy it also counts how the atoms share the space.", "Our own script averages the atoms' charges, and gives any maximum of the density on a bond between two like atoms of a non-metal or metalloid to those atoms.", "Electrons between the atoms, as in an electride, count as an atom's unless the density has a maximum there."], "structure": {"cell": {"a": 4.019, "b": 6.042, "c": 11.8}, "sites": [["Cu", "2a", 0, 0, 0], ["Cu", "4i", 0, 0, 0.3174], ["Cu", "4j", 0.5, 0, 0.1631], ["Zn", "4h", 0, 0.2223, 0.5], ["Zn", "8l", 0, 0.2714, 0.1544]], "relaxed_in": "r²SCAN", "starting_structure": "a calculated one from the Alexandria database"}, "values": {"mean_charges_e": {"Cu": -0.19, "Zn": 0.16}, "charges_of_unlike_sites_e": {"Cu1": -0.24, "Cu2": -0.26, "Cu3": -0.1}, "mean_basin_volumes_Å3": {"Cu": 12.8, "Zn": 13.2}}, "ground_state": {"method": "r²SCAN", "program": "our DFT code", "energy_above_hull_meV_per_atom": 37, "magnetic_order": "none"}, "run_times": {"this_property": ["Our DFT code, r²SCAN single point with Bader charges (11 atoms, 648 k-points): 51 s on 4 vCPUs (AMD EPYC)."]}}